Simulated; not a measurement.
{"formula": "Th5Np3S8", "space_group": "R-3m", "property": "relaxed structure and formation energy", "method": {"name": "r²SCAN", "program": "dft", "known_error": "On compounds of Pa to Cm in our tests, with or without rVV10, it missed over 50 measured formation enthalpies by 0.07 to 0.08 eV per atom and 147 volumes by 2.2% on average."}, "notes": ["A learned potential took the relaxation's first steps, and DFT finished it. No distortion of lower symmetry was looked for, except any that an order of spins or orbitals brings, so the crystal may be unstable against one.", "The values with spin–orbit coupling rest on a further run, with no atom moved and the spins started along c. All the others leave it out. With Pa to Cm we haven't tested the coupling's effect on the formation energy, which can differ much between functionals.", "The hull is built from a list of measured and predicted phases of these elements, in the same method. Most of those were relaxed by a learned potential and then loosely by DFT, which in a few left the potential's cell as it was.", "In our tests the cohesive energies of Th to Cm missed by up to 1 eV per atom.", "The states at the Fermi level are averaged over about 0.1 eV.", "A label such as Th1 counts that element's sites, in the structure's order.", "The formation energy is relative to fcc Th, α-Np and orthorhombic S₈.", "Our list of phases has no other structure of this formula, so none was compared.", "A partly filled 5f shell has several states in r²SCAN, and a calculation can end in one that is up to 0.1 eV per atom above the lowest, with another gap and another ranking of the magnetic orders. In our tests, r²SCAN's volumes for metals with moments on uranium, plutonium or americium ran from 6% too small to 15% too large.", "The moments on neptunium are the spins alone, without the orbital moment, which opposes the spin and is usually as large or larger. The real moments on neptunium, and their order, may be quite different, and in many such metals they vanish.", "Thorium and neptunium have no stable isotopes, so this crystal is radioactive.", "DFT can miss strong correlation in the 5f bands of neptunium, so the real states at the Fermi level may be quite different.", "r²SCAN can give a metal moments that are too large, or that the real one lacks, and can choose the wrong order."], "structure": {"cell": {"a": 8.03, "c": 19.742}, "sites": [["Th", "3a", 0, 0, 0], ["Th", "3b", 0, 0, 0.5], ["Th", "9d", 0.5, 0, 0.5], ["Np", "9e", 0.5, 0, 0], ["S", "6c", 0, 0, 0.2525], ["S", "18h", 0.1648, 0.8352, 0.5848]], "relaxed_in": "r²SCAN", "before_relaxation": {"source": "a calculated one from the Alexandria database", "space_group": "R-3m", "cell": {"a": 7.955, "c": 19.732}, "sites": [["Th", "3a", 0, 0, 0], ["Th", "3b", 0, 0, 0.5], ["Th", "9d", 0.5, 0, 0.5], ["Np", "9e", 0.5, 0, 0], ["S", "6c", 0, 0, 0.2548], ["S", "18h", 0.1638, 0.8362, 0.5862]]}}, "values": {"formation_energy_eV_per_atom": -2.052, "energy_above_hull_meV_per_atom": 4, "cohesive_energy_eV_per_atom": 6.2, "band_gap_eV": 0.0, "states_at_fermi_level_per_eV_per_atom": 0.62, "unenhanced_sommerfeld_coefficient_mJ_per_K2_per_mol_of_atoms": 1.46, "density_g_per_cm3": 9.62, "volume_Å3_per_atom": 22.97, "magnetic_order": "ferromagnetic", "kind_of_order_is_decided_in_this_method": true, "net_moment_μB_per_formula_unit": 11.74, "formation_energy_with_spin_orbit_eV_per_atom": -2.01, "band_gap_with_spin_orbit_eV": 0.0, "states_at_fermi_level_with_spin_orbit_per_eV_per_atom": 0.55, "dimensions_of_bonding": 3, "is_polar": false, "nearest_neighbours_Å": {"Np–S": 2.81, "Th–S": 2.84}, "neighbours": {"Th1": "6 S at 2.85 Å [ThS₆ octahedron]", "Th2": "6 S at 2.84 Å, 6 Th at 4.01 Å and 6 Np at 4.02 Å [ThS₆ octahedron]", "Th3": "6 S at 2.87 Å, 8 Th (6 at 4.01 and 2 at 4.02 Å) and 4 Np at 4.02 Å [ThS₆ octahedron]", "Np": "6 S (2 at 2.81 and 4 at 2.82 Å) [NpS₆ octahedron]", "S1": "3 Np at 2.81 Å and 3 Th at 2.87 Å", "S2": "2 Np at 2.82 Å and 4 Th (1 at 2.84, 1 at 2.85 and 2 at 2.87 Å)"}, "lowest_mixture_of_other_formulas": [{"formula": "ThNpS2", "space_group": "R-3m", "share_of_atoms": 0.75, "formation_energy_eV_per_atom": -2.061, "structure_is_by_analogy": true}, {"formula": "ThS", "space_group": "Fm-3m", "share_of_atoms": 0.25, "formation_energy_eV_per_atom": -2.041, "structure_is_from": "the Materials Project"}], "energy_above_that_mixture_meV_per_atom": 4}, "run_times": {"relaxation_and_ground_state": ["The learned potential PET-OMat, first guess at the structure, which DFT may not use (16 atoms): 9 s on 4 vCPUs (AMD EPYC).", "r²SCAN single point (16 atoms, 3×3×3 k-mesh, spin-polarised): 32 s on 4 vCPUs (AMD EPYC).", "r²SCAN single point, 12 runs (spin-polarised): from 29 s (16 atoms, 128 k-points, light settings) to 12 min (32 atoms, 64 k-points, light settings) on 16 vCPUs, summing to 34 min.", "r²SCAN single point (32 atoms, 200 k-points, spin-polarised): 73 min on 32 vCPUs (AMD EPYC).", "r²SCAN relaxation (16 atoms, 5×5×5 k-mesh, spin-polarised, 6 steps): 84 s on 16 vCPUs (AMD EPYC).", "r²SCAN relaxation (32 atoms, 64 k-points, spin-polarised, 5 steps): 77 min on 32 vCPUs (AMD EPYC).", "r²SCAN relaxation, with its SCF unconverged (32 atoms, 64 k-points, spin-polarised): 3.7 min on 16 vCPUs (AMD EPYC).", "r²SCAN single point, with its SCF unconverged (32 atoms, 200 k-points, spin-polarised): 39 min on 16 vCPUs (Intel Xeon).", "r²SCAN single point with band energies (16 atoms, 400 k-points, bands at 65 k-points, spin-polarised): 78 s on 16 vCPUs (AMD EPYC).", "r²SCAN single point with density of states (16 atoms, 4×4×4 k-mesh, 8×8×8 k-mesh for the density of states, spin-polarised): 78 s on 16 vCPUs (AMD EPYC).", "r²SCAN+SOC single point with density of states (16 atoms, 4×4×4 k-mesh, 8×8×8 k-mesh for the density of states): 8.2 min on 16 vCPUs (AMD EPYC).", "Together these used 103 vCPU-hours."]}}